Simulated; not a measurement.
{"formula": "Ge2TeSe", "space_group": "R3m", "property": "electronic permittivity and Born charges", "method": {"name": "HSE06 perturbation theory, with the ions held, on the structure from r²SCAN+rVV10", "program": "dft", "known_error": "In our tests of HSE06 on 19 crystals without moments, the electronic permittivity was typically 2% from the measured one, and at worst 35% too low."}, "notes": ["Those differ slightly, which adds to the error of any difference between the runs, and can by itself fail a check.", "The indices and the reflectance, at normal incidence, hold well below the gap and above the vibrations, and the polarisability is by Clausius and Mossotti's relation. A single permittivity is a mean over directions, and the single index and the reflectance follow from the mean electronic permittivity. The principal indices are listed lowest first, and the birefringence is their spread.", "Tensors have x along a and y in the plane of a and b, and a Born tensor is that of the atom at its site's listed position, with a row for each direction of the field. An element's sites are numbered in the structure's order.", "The structure's stability wasn't tested in HSE06.", "The remaining notes are on the crystal's structure and ground state.", "With spin–orbit coupling a gap in r²SCAN+rVV10 is usually too narrow, so it needn't be nearer the real one than the gap without."], "caution": "Some of these results are doubtful; see the notes after them.", "values": {"electronic_permittivity": 14.7, "refractive_index": 3.84, "principal_refractive_indices": [3.558, 3.973, 3.973], "birefringence": 0.415, "reflectance_below_the_gap": 0.344, "electronic_polarisability_Å3_per_formula_unit": 21.0, "electronic_permittivity_tensor": [[15.8, 0, 0], [0, 15.8, 0], [0, 0, 12.7]], "born_charges_e": [{"site": "Ge1", "mean": 2.81, "tensor": [[3.7, 0, 0], [0, 3.7, 0], [0, 0, 1.01]]}, {"site": "Ge2", "mean": 2.21, "tensor": [[2.13, 0, 0], [0, 2.13, 0], [0, 0, 2.35]]}, {"site": "Te", "mean": -1.89, "tensor": [[-2.1, 0, 0], [0, -2.1, 0], [0, 0, -1.46]]}, {"site": "Se", "mean": -3.13, "tensor": [[-3.74, 0, 0], [0, -3.74, 0], [0, 0, -1.91]]}]}, "structure": {"cell": {"a": 3.941, "c": 23.933}, "sites": [["Ge", "3a", 0, 0, 0], ["Ge", "3a", 0, 0, 0.17], ["Te", "3a", 0, 0, 0.5681], ["Se", "3a", 0, 0, 0.3864]], "relaxed_in": "r²SCAN+rVV10", "starting_structure": "a calculated one from the Alexandria database"}, "ground_state": {"method": "r²SCAN+rVV10", "program": "dft", "energy_above_hull_meV_per_atom": 85, "magnetic_order": "none"}, "notes_on_the_results": {"notes": ["The field's k-mesh was a little too coarse. So HSE06's response is corrected by two thirds of the change that r²SCAN shows from that mesh to a converged one, since HSE06's electronic permittivity changed by about that share in our tests. Uncorrected, the mean electronic permittivity is 14.45.", "Where the gap without exact exchange is narrow or closed, as it is here, HSE06's electronic permittivity can be far off.", "Spin–orbit coupling more than halves the gap in r²SCAN+rVV10, so these values, which leave it out, may be far off.", "The remaining notes are on the crystal's structure and ground state.", "Another structure of this formula, one from the Materials Project in space group R-3m, whose strongest bonds, judged by their lengths, form a three-dimensional network, lies 11 meV per atom below the crystal.", "In r²SCAN+rVV10, a gap as narrow as this crystal's is often half the real one, or less."]}, "run_times": {"this_property": ["HSE06 single point (4 atoms, 100 k-points): 10 s on 16 vCPUs (AMD EPYC).", "HSE06 DFPT permittivity and Born charges with their ground state (4 atoms, 100 k-points): 9.7 min on 16 vCPUs (AMD EPYC).", "HSE06 DFPT permittivity and Born charges with their ground state (4 atoms, 392 k-points): 22 min on 32 vCPUs (AMD EPYC).", "r²SCAN DFPT permittivity and Born charges with their ground state (4 atoms, 100 k-points): 77 s on 4 vCPUs (AMD EPYC).", "r²SCAN DFPT permittivity and Born charges with their ground state (4 atoms, 392 k-points): 81 s on 16 vCPUs (AMD EPYC).", "r²SCAN DFPT permittivity and Born charges with their ground state (4 atoms, 256 k-points, 864-point k-mesh for the density and further k-points of its own for the field's response): 77 s on 4 vCPUs (AMD EPYC).", "Together these used 15 vCPU-hours."]}}